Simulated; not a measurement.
{"formula": "Ba5Sr3", "space_group": "Cmmm", "property": "Bader charges", "method": {"name": "r²SCAN, with Bader's analysis of the density", "program": "our DFT code", "known_error": "In our tests on over 100 crystals, our DFT code's and VASP's mean charges of an element differed by 0.01 e in the median, and by about 0.3 e at most, in perchlorates, where our DFT code's match a calculation with all the electrons."}, "notes": ["Sites are numbered by element in the order of the structure's list, and are given only where an element's atoms differ by 0.05 e or more.", "A Bader charge is not an oxidation state: in a salt it's usually smaller, and in an alloy it also counts how the atoms share the space.", "Our own script averages the atoms' charges, and gives any maximum of the density on a bond between two like atoms of a non-metal or metalloid to those atoms."], "caution": "Some of these results are doubtful; see the notes after them.", "structure": {"cell": {"a": 10.133, "b": 14.148, "c": 7.075}, "sites": [["Ba", "2a", 0, 0, 0], ["Ba", "4e", 0.25, 0.25, 0], ["Ba", "4h", 0.2543, 0, 0.5], ["Sr", "2b", 0.5, 0, 0], ["Sr", "4j", 0, 0.2496, 0.5]], "relaxed_in": "r²SCAN", "starting_structure": "a calculated one from the Alexandria database"}, "values": {"mean_charges_e": null}, "ground_state": {"method": "r²SCAN", "program": "our DFT code", "energy_above_hull_meV_per_atom": 0, "magnetic_order": "ferromagnetic", "kind_of_order_is_decided_in_this_method": false}, "notes_on_the_results": {"notes": ["A run for this analysis departs from the ground state's: the energy differs by over 25 meV per atom and a moment differs by 0.36 μB. So one of the two isn't converged, or they are in different states. For that reason its figures, which follow, don't count as the crystal's values.", "Bader charges, in e, as each element's mean: Ba +0.31 and Sr −0.51.", "Where an element's atoms differ, their charges by site are: Ba1 +0.02, Ba2 +0.38 and Ba3 +0.38.", "The atoms' regions have mean volumes, in Å³, of: Ba 57.5 and Sr 73.3.", "The remaining notes are on the crystal's structure and ground state.", "The magnetic order is undecided, since a rougher run with opposed spins, which are slight within the atomic spheres, ended near or below parallel spins and wasn't followed up. DFT often gives a metal weak moments that the real one lacks, so this one's may not be real."]}, "run_times": {"this_property": ["Our DFT code, r²SCAN single point with Bader charges (8 atoms, 192 k-points, spin-polarised): 70 s on 16 vCPUs (AMD EPYC)."]}}